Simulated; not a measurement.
{"material": "Zn(0001) on Sn-ended Zr₂SnC(0001) (211 MAX structure)", "family": "metal films on conducting carbides and nitrides", "design": {"metal": "Zn(0001)", "substrate": "Zr2SnC(0001):Sn"}, "interface": "Zn(0001) on Sn-ended Zr₂SnC(0001) (211 MAX structure)", "metal_structure": "hcp", "model": "A clean film on a clean face, at 0 K. It is strained to a common cell with at least six of its atoms to a layer, and never to a smaller one or a multiple of that, even where the two lattices match, so it usually meets the face at many different sites. The work of adhesion is the work to part them, or twice the metal's surface energy if that is less. The contact angle follows from it by the Young–Dupré equation.", "method": "r²SCAN+rVV10 with PAW at 450 eV, in the DFT code. The learned potential PET-MAD searched for the face's reconstruction and the film's placing, and DFT relaxed the lowest that it found, with the ceramic's lower half held and the film's outer layers rigid. There is no dipole correction. Each material's crystal and surface energy, and an insulator's band edges, were calculated once beforehand, and aren't among this design's timed runs.", "check_against_measurements": {"summary": "The work of adhesion was compared with published wetting, mostly read at second hand (Samsonov 1980, Xiao 1996, Nicholas 1998, Frage 2002, and others). Nearly all is of liquid drops, whose works were divided by 0.78, the median ratio of the liquids' measured tensions to the calculated surface energies. Only six pairs on these crystals were scored, too few for a verdict. Changes between Ag, Cu, Co and Ni on TiN were 0.89 J/m² off, against 1.68 for predicting none. The one change of substrate was 2.7 J/m² off, against a single doubtful angle for Co on ZrN, so the least change is supported only for a change of metal. On TiN and TiC, Ag, Cu, Co and Sn came out 0.5 to 1.2 J/m² too high. Pairs that reacted in the laboratory or were disputed were left out, though some are allowed here, such as Co on TiC. The angle was not scored, and the height is unchecked. Those six are all on the rock salt structure. Two that were found later, Cu on Mo₂C and Ag on Ti₂SnC, were missed by 0.1 and 0.2 J/m². The second was calculated to wet fully, so its value is just twice silver's surface energy. The other structures are unchecked, as are films of Sb, Bi and compounds.", "properties": {"work of adhesion": {"bar": "missed, with an error in a change of 1.30 J/m² where at most 0.45 was allowed, on 4 independent changes where 8 were needed", "least_change_taken_as_resolved": "1.5 J/m²"}}}, "warnings": ["This face's ending names its highest atoms, or an ionic crystal's highest cation, which needn't make up its whole outer plane."], "work_of_adhesion_J_per_m2": 1.15, "work_to_part_J_per_m2": 1.3, "work_to_part_before_sides_relax_J_per_m2": 1.54, "work_to_part_by_PET_MAD_J_per_m2": 1.06, "given_back_as_sides_relax_J_per_m2": {"film": 0.19, "ceramic": 0.04}, "contact_angle_degrees": 0, "metal_surface_energy_J_per_m2": 0.58, "ceramic_surface_energy_mean_of_both_faces_J_per_m2": 2.14, "first_layer_above_highest_ceramic_atom_angstrom": 2.9, "first_layer_to_nearest_ceramic_atom": {"Zn–Sn": {"least_angstrom": 2.74, "mean_angstrom": 3.16, "film_atoms": 12, "film_atoms_near_the_least": 7, "near_means_within_angstrom": 0.35}, "Zn–Zr": {"least_angstrom": 5.22, "mean_angstrom": 5.53, "film_atoms": 12, "film_atoms_near_the_least": 7, "near_means_within_angstrom": 0.35}, "Zn–C": {"least_angstrom": 6.43, "mean_angstrom": 6.75, "film_atoms": 12, "film_atoms_near_the_least": 7, "near_means_within_angstrom": 0.35}}, "in_the_top_angstrom_of_a_cell_of_the_bare_face": "1 Sn", "area_angstrom2": 68.7, "film_principal_strains": [-0.018, -0.018], "angle_as_laid_between_film_shortest_in_plane_bond_and_face_shortest_repeat_degrees": 10.9, "k_mesh": [3, 3, 1], "crystals": ["Zr₂SnC is indexed in P63/mmc, with a = 3.366 Å, c = 14.620 Å, as DFT relaxed it. It started from the Materials Project's entry mp-4613, which PET-MAD relaxed first."], "structure_relaxed_by_PET_MAD": {"cell_angstrom": [[-1.683, 8.744, 0.0], [-8.414, 2.915, 0.0], [0.0, 0.0, 33.722]], "elements": ["Sn", "Sn", "Sn", "Sn", "Sn", "Sn", "Sn", "Zr", "Zr", "Zr", "Zr", "Zr", "Zr", "Zr", "C", "C", "C", "C", "C", "C", "C", "Zr", "Zr", "Zr", "Zr", "Zr", "Zr", "Zr", "Sn", "Sn", "Sn", "Sn", "Sn", "Sn", "Sn", "Zr", "Zr", "Zr", "Zr", "Zr", "Zr", "Zr", "C", "C", "C", "C", "C", "C", "C", "Zr", "Zr", "Zr", "Zr", "Zr", "Zr", "Zr", "Zn", "Zn", "Zn", "Zn", "Zn", "Zn", "Zn", "Zn", "Zn", "Zn", "Zn", "Zn", "Zn", "Zn", "Zn", "Zn", "Zn", "Zn", "Zn", "Zn", "Zn", "Zn", "Zn", "Zn", "Zn", "Zn", "Zn", "Zn", "Zn", "Zn", "Zn", "Zn", "Zn", "Zn", "Zn", "Zn", "Zn", "Zn", "Zn", "Zn", "Zn", "Zn", "Zn", "Zn", "Zn", "Zn", "Zn", "Zn"], "positions_angstrom": [[-3.45, 3.913, 17.762], [-8.382, 6.838, 17.77], [-1.707, 1.01, 17.739], [-6.75, 3.871, 17.768], [-1.689, 6.739, 17.812], [-6.736, 9.758, 17.77], [-5.027, 6.762, 17.776], [-1.692, 4.859, 15.33], [-6.73, 7.774, 15.324], [-8.418, 4.865, 15.326], [-5.06, 4.858, 15.311], [-8.419, 10.689, 15.329], [-3.37, 1.951, 15.312], [-3.371, 7.774, 15.33], [-8.419, 8.746, 14.079], [-5.05, 8.745, 14.072], [-6.737, 5.834, 14.068], [-3.37, 5.831, 14.075], [-5.059, 2.916, 14.068], [-1.687, 2.92, 14.071], [-1.69, 8.746, 14.077], [-3.371, 3.89, 12.82], [-8.419, 6.808, 12.825], [-1.687, 0.976, 12.825], [-6.741, 3.889, 12.822], [-1.688, 6.805, 12.828], [-6.737, 9.718, 12.823], [-5.051, 6.806, 12.821], [-1.683, 4.858, 10.399], [-6.731, 7.772, 10.399], [-8.414, 4.858, 10.399], [-5.048, 4.858, 10.399], [-8.414, 10.687, 10.399], [-3.366, 1.943, 10.399], [-3.366, 7.772, 10.399], [-3.367, 3.89, 7.977], [-8.415, 6.805, 7.977], [-1.684, 0.976, 7.977], [-6.732, 3.89, 7.977], [-1.684, 6.805, 7.977], [-6.732, 9.72, 7.977], [-5.05, 6.805, 7.977], [-8.415, 8.748, 6.723], [-5.05, 8.748, 6.723], [-6.732, 5.834, 6.723], [-3.367, 5.834, 6.723], [-5.05, 2.919, 6.723], [-1.684, 2.919, 6.723], [-0.002, 0.004, 6.723], [-1.684, 4.862, 5.5], [-6.733, 7.777, 5.5], [-8.415, 4.862, 5.5], [-5.05, 4.862, 5.5], [-8.415, 10.691, 5.5], [-3.367, 1.947, 5.5], [-3.367, 7.777, 5.5], [-4.068, 7.38, 20.504], [-5.823, 9.371, 20.288], [-8.213, 8.799, 21.1], [-4.939, 11.864, 20.323], [-7.41, 11.263, 21.119], [-9.899, 10.725, 20.367], [-6.626, 13.729, 21.073], [-9.037, 13.152, 20.363], [-3.217, 9.803, 20.4], [-8.26, 15.635, 20.262], [-10.779, 15.199, 20.393], [-4.044, 14.194, 20.952], [-2.998, 8.442, 23.421], [-4.702, 10.298, 22.621], [-7.156, 9.803, 23.459], [-3.793, 12.622, 23.465], [-6.303, 12.228, 23.466], [-8.899, 11.79, 23.439], [-5.486, 14.704, 23.295], [-8.038, 14.196, 23.449], [-10.507, 13.696, 22.676], [-5.49, 7.89, 23.331], [-9.718, 16.079, 23.424], [-9.719, 9.342, 23.339], [-4.091, 7.385, 25.852], [-5.774, 9.328, 25.852], [-8.298, 8.842, 25.852], [-4.932, 11.757, 25.852], [-7.456, 11.271, 25.852], [-9.98, 10.785, 25.852], [-6.615, 13.7, 25.852], [-9.139, 13.214, 25.852], [-3.249, 9.814, 25.852], [-8.298, 15.643, 25.852], [-10.822, 15.157, 25.852], [-4.091, 14.186, 25.852], [-2.969, 8.356, 28.222], [-4.652, 10.299, 28.222], [-7.176, 9.814, 28.222], [-3.81, 12.728, 28.222], [-6.334, 12.242, 28.222], [-8.859, 11.757, 28.222], [-5.493, 14.671, 28.222], [-8.017, 14.186, 28.222], [-10.541, 13.7, 28.222], [-5.493, 7.87, 28.222], [-9.7, 16.129, 28.222], [-9.7, 9.328, 28.222]]}, "structure_relaxed_by_DFT": {"cell_angstrom": [[-1.683, 8.744, 0.0], [-8.414, 2.915, 0.0], [0.0, 0.0, 33.722]], "elements": ["Sn", "Sn", "Sn", "Sn", "Sn", "Sn", "Sn", "Zr", "Zr", "Zr", "Zr", "Zr", "Zr", "Zr", "C", "C", "C", "C", "C", "C", "C", "Zr", "Zr", "Zr", "Zr", "Zr", "Zr", "Zr", "Sn", "Sn", "Sn", "Sn", "Sn", "Sn", "Sn", "Zr", "Zr", "Zr", "Zr", "Zr", "Zr", "Zr", "C", "C", "C", "C", "C", "C", "C", "Zr", "Zr", "Zr", "Zr", "Zr", "Zr", "Zr", "Zn", "Zn", "Zn", "Zn", "Zn", "Zn", "Zn", "Zn", "Zn", "Zn", "Zn", "Zn", "Zn", "Zn", "Zn", "Zn", "Zn", "Zn", "Zn", "Zn", "Zn", "Zn", "Zn", "Zn", "Zn", "Zn", "Zn", "Zn", "Zn", "Zn", "Zn", "Zn", "Zn", "Zn", "Zn", "Zn", "Zn", "Zn", "Zn", "Zn", "Zn", "Zn", "Zn", "Zn", "Zn", "Zn", "Zn", "Zn"], "positions_angstrom": [[-3.391, 3.864, 17.741], [-8.41, 6.817, 17.763], [-1.678, 0.984, 17.733], [-6.735, 3.937, 17.758], [-1.651, 6.814, 17.772], [-6.709, 9.702, 17.768], [-4.994, 6.795, 17.772], [-1.683, 4.865, 15.312], [-6.72, 7.765, 15.311], [-8.408, 4.861, 15.291], [-5.042, 4.863, 15.297], [-8.398, 10.695, 15.314], [-3.359, 1.944, 15.287], [-3.357, 7.774, 15.296], [-8.407, 8.746, 14.064], [-5.044, 8.742, 14.051], [-6.726, 5.832, 14.05], [-3.36, 5.832, 14.051], [-5.042, 2.918, 14.051], [-1.678, 2.921, 14.051], [-1.671, 8.744, 14.053], [-3.358, 3.891, 12.798], [-8.41, 6.806, 12.801], [-1.677, 0.972, 12.794], [-6.724, 3.885, 12.798], [-1.673, 6.802, 12.803], [-6.728, 9.714, 12.801], [-5.045, 6.803, 12.797], [-1.683, 4.858, 10.399], [-6.731, 7.772, 10.399], [-8.414, 4.858, 10.399], [-5.048, 4.858, 10.399], [-8.414, 10.687, 10.399], [-3.366, 1.943, 10.399], [-3.366, 7.772, 10.399], [-3.367, 3.89, 7.977], [-8.415, 6.805, 7.977], [-1.684, 0.976, 7.977], [-6.732, 3.89, 7.977], [-1.684, 6.805, 7.977], [-6.732, 9.72, 7.977], [-5.05, 6.805, 7.977], [-8.415, 8.748, 6.723], [-5.05, 8.748, 6.723], [-6.732, 5.834, 6.723], [-3.367, 5.834, 6.723], [-5.05, 2.919, 6.723], [-1.684, 2.919, 6.723], [-0.002, 0.004, 6.723], [-1.684, 4.862, 5.5], [-6.733, 7.777, 5.5], [-8.415, 4.862, 5.5], [-5.05, 4.862, 5.5], [-8.415, 10.691, 5.5], [-3.367, 1.947, 5.5], [-3.367, 7.777, 5.5], [-4.171, 7.29, 20.445], [-5.865, 9.283, 20.405], [-8.33, 8.805, 21.019], [-4.975, 11.804, 20.381], [-7.458, 11.224, 21.01], [-9.997, 10.682, 20.441], [-6.641, 13.657, 21.024], [-9.091, 13.123, 20.421], [-3.279, 9.75, 20.468], [-8.346, 15.582, 20.974], [-10.834, 15.17, 20.411], [-4.128, 14.154, 21.038], [-2.996, 8.353, 23.112], [-4.705, 10.266, 22.762], [-7.182, 9.769, 23.296], [-3.829, 12.626, 23.309], [-6.336, 12.188, 23.298], [-8.917, 11.749, 23.265], [-5.517, 14.656, 23.288], [-8.066, 14.147, 23.287], [-10.552, 13.678, 22.772], [-5.495, 7.861, 23.25], [-9.743, 16.068, 23.277], [-9.732, 9.312, 23.275], [-4.119, 7.358, 25.646], [-5.802, 9.301, 25.646], [-8.326, 8.815, 25.646], [-4.96, 11.73, 25.646], [-7.485, 11.244, 25.646], [-10.009, 10.758, 25.646], [-6.643, 13.673, 25.646], [-9.167, 13.187, 25.646], [-3.278, 9.787, 25.646], [-8.326, 15.616, 25.646], [-10.85, 15.13, 25.646], [-4.119, 14.159, 25.646], [-2.997, 8.329, 28.016], [-4.68, 10.272, 28.016], [-7.204, 9.787, 28.016], [-3.839, 12.701, 28.016], [-6.363, 12.216, 28.016], [-8.887, 11.73, 28.016], [-5.521, 14.644, 28.016], [-8.046, 14.159, 28.016], [-10.57, 13.673, 28.016], [-5.521, 7.844, 28.016], [-9.728, 16.102, 28.016], [-9.728, 9.301, 28.016]]}, "work_of_adhesion_is_capped": "The calculated work to part is larger than the metal's own work of cohesion, so the work of adhesion is the latter. The work to part is the interface's, and a margin of under about 0.1 J/m² doesn't settle which would break first.", "run_times": ["search of a film's placings with PET-MAD (104 atoms): 103 s on 16 vCPUs (AMD EPYC).", "r²SCAN+rVV10 relaxation of a slab, 5 runs (48 to 104 atoms): 36 to 498 s each on 16 vCPUs (AMD EPYC, Intel Xeon)."]}